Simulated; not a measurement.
{"step": "Co(CH3C(O)CHC(CH2)O)* → Co* + CH3C(O)CHC(CH2)O*", "face": "Co(0001)", "about": "Part of a network of reactions for the thermal atomic layer deposition of Co on itself. The slab was cut from the crystal at rev-vdW-DF2's lattice (a = 2.478, c = 4.003 Å), and is 6.0 Å thick, with its lowest 50% of atoms held. It's a magnet in rev-vdW-DF2, with up to 1.7 μB on an atom, and the learned potentials that proposed its structures take no spin. In rev-vdW-DF2's tests of this slab with Cl, CO and an adatom, a finer k-mesh than the energies' moved an energy of adsorption by up to 0.02 eV (1.2%), a wider cell (where the site was the same) by 0.01 eV (0.7%), and more held layers by 0.02 eV (0.9%), where the percentages are of those energies' mean size. r²SCAN+rVV10 makes the clean slab a stronger magnet than rev-vdW-DF2 does (1.80 μB an atom against 1.67), and can stand apart on it: counted from CH₄ and H₂, it puts a C atom 0.67 eV higher, against at most 0.13 on the pure metals without spin.", "method": "Plane-wave PAW DFT in our DFT code. rev-vdW-DF2 made the structures and vibrations, from starts that learned potentials proposed, and r²SCAN+rVV10, optB88-vdW and RPBE are single points on those structures. optB88-vdW is close kin to rev-vdW-DF2, so their agreement shows little, and RPBE has no dispersion, so it binds large fragments too weakly. A star marks what is adsorbed. Each fragment is alone in its cell on a clean face, where a film that grows is crowded and rough. Energies are electronic, with no zero-point energy unless they say so. The slab is Co64, with its lowest 32 atoms held, in a cell of 0.85 nm² by 22.5 Å, with a dipole correction. Its k-mesh is 2×2 shifted for structures and 3×3 shifted for energies, which are extrapolated from a Gaussian smearing of 0.2 eV. Each energy had a search for lower electronic states. rev-vdW-DF2's also tested for a magnet, and the other methods have spin only where it found one. Wavenumbers are with the slab held still, so by the reduced mass the stretch of a bond to one of its atoms is too low, by up to about half where that atom is much the lighter. Reactants and products are each at their lowest found, and apart, from runs that aren't among those timed here. Atoms count as bonded within 1.22 times the sum of their covalent radii plus 0.1 Å, and hollows of different stacking aren't told apart.", "search": "The learned potential PET-MAD began 32 scans, and refined the lowest, which it also tried at 24 other places. Another learned potential climbed from 32 copies of the lowest tops. DFT tried 3 of the lowest paths, and a lower one may exist. Moves between sites and conformers are taken to be faster than the step. One calculator jumped between all these structures, which is the likely cause of any warning on its trajectory's energy.", "known_errors": ["Against 15 barriers of small molecules on Ru, Rh, Ir and NiAl, derived from measurements (three are those of functionals that match molecular beams, one of them RPBE), the mean absolute error was 0.41 eV (46% of the mean size) in rev-vdW-DF2, 0.50 (55%) in r²SCAN+rVV10, 0.35 (39%) in optB88-vdW and 0.16 (18%) in RPBE. On average rev-vdW-DF2 put the 7 from the gas 0.56 eV (77%) too low, the 5 splittings on the surface 0.29 eV (31%) too low and the 3 recombinations 0.28 eV (22%) too high. In rev-vdW-DF2, 29 differences between them of over 0.2 eV (0.87 on average) were 58% off, and 86% had the right sign. So rev-vdW-DF2 missed our pass mark (0.2 eV and 25%, with differences under 50% off and 85% right in sign). RPBE met it. Trends between faces are barely tested. No measured case had a halogen, a precursor or a large ligand, or was on Mo or a silicide.", "In all 26 whole reactions that were checked against tabulated enthalpies (of metal halides, carbonyls and RuO₄), all four methods put the way from the gaseous precursor to the film too far uphill, by a mean 1.6 to 1.9 eV a molecule (47% to 57% of the mean size). Their spread doesn't show this error, and how it's shared among the steps is unknown.", "A random 162 steps were searched again on PET-MAD alone, about three times as hard and from another seed. In rev-vdW-DF2 its top was over 0.1 eV lower (about 14% of a typical barrier) in 24, and that much higher in 11. Only 10 of the lower ones were converged saddles that lead to the products, and those were at most 0.5 eV lower.", "As a test of the program alone, VASP made r²SCAN+rVV10 single points on the same structures for 1099 steps of smaller fragments without spin. Its barriers differed from our DFT code's by a mean 0.004 eV (0.6% of their mean size), and by at most 0.03."], "outcome": "The top is a saddle that was converged on DFT's forces, with a negative curvature along its mode. DFT relaxations from its two sides gave the structures before and after it. Those could stop at 0.05 eV/Å, so either may be a shelf and no true minimum.", "top_above_the_reactants_eV": {"rev-vdW-DF2": 0.68, "r²SCAN+rVV10": 0.36, "optB88-vdW": 0.62, "RPBE": 0.68, "range": "0.32 eV, 55% of their mean size (0.32 eV without RPBE)"}, "reaction_energy_eV": {"rev-vdW-DF2": 0.38, "r²SCAN+rVV10": 0.38, "optB88-vdW": 0.34, "RPBE": 0.35, "range": "0.04 eV, 11% of their mean size (0.04 eV without RPBE)", "signs": "agree"}, "rates": {"about": "By transition-state theory, at kT/h over the highest in free energy of the top and the two sides, with no tunnelling, diffusion or count of equivalent paths. Where two fragments meet, a constant is per site, and is to be multiplied by both coverages. The adsorbate's atoms vibrate harmonically on a rigid slab, with imaginary modes and those under 50 cm⁻¹ raised to that, which understates the entropy of what is loosely bound.", "°C": [200, 300, 400], "forward": {"rev-vdW-DF2_zero_point_change_to_the_top_eV": 0.02, "rev-vdW-DF2_prefactor_over_the_top_at_300_°C_per_s": "1.9e+12", "log10_rate_constant_per_s": {"rev-vdW-DF2": [4.9, 6.2, 7.1], "r²SCAN+rVV10": [8.3, 9.0, 9.5], "optB88-vdW": [5.5, 6.7, 7.5], "RPBE": [4.8, 6.1, 7.0], "range": [3.5, 2.9, 2.5], "range_without_RPBE": [3.4, 2.8, 2.4]}}, "backward": {"rev-vdW-DF2_zero_point_change_to_the_top_eV": -0.01, "rev-vdW-DF2_prefactor_over_the_top_at_300_°C_per_s": "2.1e+12", "log10_rate_constant_per_s": {"rev-vdW-DF2": [9.2, 9.8, 10.2], "r²SCAN+rVV10": [12.7, 12.6, 12.6], "optB88-vdW": [9.4, 9.9, 10.3], "RPBE": [8.8, 9.4, 9.9], "range": [3.9, 3.2, 2.7], "range_without_RPBE": [3.5, 2.8, 2.4]}}}, "in_rev-vdW-DF2": {"apart": {"Co(CH3C(O)CHC(CH2)O)*": "Co to 3 Co; C to 2 Co (×2); C to 1 Co (×2); O to 2 Co", "Co*": "Co to 3 Co", "CH3C(O)CHC(CH2)O*": "C to 2 Co; C to 1 Co (×3); O to 2 Co (×2)"}, "along_the_path": {"before": {"eV_against_the_top_on_the_structures_mesh": -0.46, "parting_Co1–O6_Å": 1.89, "bonded": "Co to 3 Co; C to 3 Co; C to 1 Co (×2); C to 2 Co; O to 2 Co"}, "top": {"eV_against_the_top_on_the_structures_mesh": 0.0, "parting_Co1–O6_Å": 2.65, "bonded": "Co to 4 Co; C to 2 Co; C to 1 Co (×3); O to 2 Co (×2)"}, "after": {"eV_against_the_top_on_the_structures_mesh": -0.07, "parting_Co1–O6_Å": 3.35, "bonded": "Co to 3 Co; C to 2 Co; C to 1 Co (×3); O to 2 Co (×2)"}}, "at_the_top": {"bonds_to_the_slab_Å": {"Co1–Co(s)": [2.19, 2.2, 2.57, 2.68], "C2–Co(s)": [2.14, 2.27], "C5–Co(s)": [1.97], "O6–Co(s)": [2.04, 2.15], "C7–Co(s)": [2.24], "C9–Co(s)": [2.09], "O14–Co(s)": [1.97, 2.08]}, "own_bonds_Å": {"C2–C5": 1.46, "C5–O6": 1.35, "C5–C7": 1.46, "C7–C9": 1.43, "C9–C10": 1.51, "C9–O14": 1.36}, "bader_charge_e": -1.25, "bader_charges_e": {"Co1": 0.13, "C2": -0.27, "C5": 0.49, "O6": -1.08, "C7": -0.13, "C9": 0.48, "C10": 0.03, "O14": -1.06}, "work_function_eV": {"clean": 5.21, "with_it": 4.07}, "d_band_centre_of_the_bonded_atoms_when_clean_eV": -1.39, "moment_of_the_cell_μB": {"clean": 106.89, "with_it": 108.03}, "largest_move_of_a_slab_atom_Å": 0.2, "wavenumbers_cm-1": "39i 101 123 143 152 179 210 233 234 250 287 296 336 379 399 483 489 588 622 672 804 848 853 924 952 985 998 1106 1198 1247 1254 1341 1347 1401 1404 1427 2822 2904 2957 2969 3017 3040", "structure_Å": "Co1 0.00 0.00 1.69; C2 -3.96 -2.41 1.79; H3 -4.01 -1.33 2.07; H4 -4.77 -2.99 2.27; C5 -2.62 -2.97 1.87; O6 -1.55 -2.16 1.78; C7 -2.44 -4.41 2.05; H8 -3.29 -4.94 2.50; C9 -1.20 -5.12 2.06; C10 -1.01 -6.31 2.96; H11 -1.95 -6.87 3.08; H12 -0.68 -5.95 3.96; H13 -0.23 -6.98 2.56; O14 -0.06 -4.48 1.68; Co(s) -1.77 -0.99 0.11; Co(s) 0.76 -1.07 -0.07; Co(s) -0.62 1.20 -0.04; Co(s) 1.84 1.08 0.08; Co(s) -3.14 -3.21 -0.02; Co(s) -4.29 -1.02 0.02; Co(s) -0.49 -3.12 0.17; Co(s) -1.91 -5.39 0.11; Co(s) 0.69 -5.33 0.07"}}, "run_times": ["a search for a fragment's poses with the learned potential PET-MAD (78 atoms): 713 s on 16 vCPUs (Intel Xeon).", "a search for a step's saddles with the learned potential PET-MAD (78 atoms): 1,795 s on 16 vCPUs (AMD EPYC).", "rev-vdW-DF2 search for a saddle and its ends in our DFT code, with the learned potential PET-MAD choosing the steps (78 atoms): 3,708 s on 16 vCPUs (Intel Xeon).", "rev-vdW-DF2 relaxation of a slab in our DFT code (64 atoms): 82 s on 16 vCPUs (Intel Xeon).", "rev-vdW-DF2 single point on a slab in our DFT code, with a search for lower electronic states, 3 runs (64 to 78 atoms): 138 to 294 s each on 16 vCPUs (AMD EPYC, Intel Xeon).", "r²SCAN+rVV10 single point on a slab in our DFT code, with a search for lower electronic states, 2 runs (64 to 78 atoms): 241 to 1,301 s each on 16 vCPUs (AMD EPYC, Intel Xeon).", "optB88-vdW single point on a slab in our DFT code, with a search for lower electronic states, 2 runs (64 to 78 atoms): 261 to 277 s each on 16 vCPUs (AMD EPYC, Intel Xeon).", "RPBE single point on a slab in our DFT code, with a search for lower electronic states, 2 runs (64 to 78 atoms): 124 to 249 s each on 16 vCPUs (AMD EPYC).", "searches for saddles and their ends with a learned potential, and not DFT (78 atoms): 31 s on one shared H100.", "rev-vdW-DF2 force constants of an adsorbate by finite differences in our DFT code, 3 runs (78 atoms): 531 to 1,251 s each on 16 vCPUs (AMD EPYC, Intel Xeon)."]}